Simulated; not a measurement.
{"formula": "FeNi3", "space_group": "Pm-3m", "property": "dilute substitutional solute", "of": {"solute": "Ti"}, "method": {"name": "r²SCAN supercell, relaxed in a fixed cell and corrected for its strain", "program": "dft", "known_error": "In pure non-magnetic metals, plain r²SCAN missed 22 measured heats of solution by 0.13 eV on average and up to 0.5, 32 changes of volume by 0.6 Å³ and up to 3.8, with transition metals' the worst, and 18 bindings with a vacancy by 0.07 eV and up to 0.2, and all three heats at saturation were 0.3 to 0.7 eV too high; no compound was checked; no magnet was checked in this functional."}, "notes": ["Those differ slightly, which adds to the error of any difference between the runs, and can by itself fail a check.", "One atom of Ti took the place of one of Fe or Ni in a ferromagnetic supercell of 64 atoms that repeats every 9.9 Å, and the atoms were relaxed in the fixed cell. Each of two unlike sites was calculated.", "No site between the atoms was calculated. Each relaxation kept its starting symmetry, so a lower form with less would have been missed. Zero-point motion and the entropy of vibrations are left out.", "The remaining notes are on the crystal's structure and ground state.", "r²SCAN can give a metal moments that are too large, or that the real one lacks, and can choose the wrong order."], "values": {"replaces": "Fe", "heat_of_solution_from_its_element_eV": -1.35, "chemical_potential_of_the_replaced_atom_for_that_heat_from_its_element_eV": -0.51, "heat_of_solution_at_saturation_eV": 0.49, "change_of_volume_Å3_per_solute_atom": 2.9, "solute_moment_μB": -0.2}, "structure": {"cell": {"a": 3.514}, "sites": [["Fe", "1a", 0, 0, 0], ["Ni", "3c", 0, 0.5, 0.5]], "relaxed_in": "r²SCAN", "starting_structure": "a measured one from the Crystallography Open Database"}, "ground_state": {"method": "r²SCAN", "program": "dft", "energy_above_hull_meV_per_atom": 0, "magnetic_order": "ferromagnetic"}, "notes_on_the_results": {"notes": ["Its heat of solution on Fe is −1.35 eV, counted from ω-Ti (space group P6/mmm, lower in r²SCAN than its usual form), so dissolving it gives off heat. That is for the growth of the host that favours the solute most, with a chemical potential, counted from the element at 0 K, of −0.51 eV for Fe, in equilibrium with solid FeNi₈ from Alexandria. It would be −0.23 eV on Ni, in the growth that favours each. At saturation the heat on Fe is 0.49 eV, with chemical potentials, counted from the elements at 0 K, of −1.37 eV for Ti and −0.03 eV for Fe, in equilibrium with solid TiNi₃ from the Materials Project. The higher that is, the less dissolves.", "Relaxing moves the nearest atoms: 12 Ni by 0.02 Å outwards on average. By the cell's stress and the host's bulk modulus, each atom of Ti would swell the crystal by 2.9 Å³, or 27% of a mean atom's volume. The Ti has a moment of 0.17 μB, against the host's. It changes the crystal's net moment by −4.67 μB."]}, "run_times": {"this_property": ["Choice of a supercell: 2 s on 16 vCPUs (Intel Xeon).", "r²SCAN single point, 3 runs (4 atoms, 3,456 k-points, spin-polarised): 9 to 12 s each on 4 vCPUs (AMD EPYC), summing to 31 s.", "r²SCAN single point, 5 runs (64 atoms, spin-polarised): from 27 s (3×3×3 k-mesh) to 3.4 min (6×6×6 k-mesh) on 16 vCPUs, summing to 6.8 min.", "r²SCAN relaxation in a fixed cell, 4 runs (64 atoms, 3×3×3 k-mesh, spin-polarised, 4 steps): 43 to 56 s each on 16 vCPUs, summing to 3.3 min.", "r²SCAN single point (64 atoms, 3×3×3 k-mesh, spin-polarised): 2.9 min on 16 vCPUs (AMD EPYC).", "Together these used 3.5 vCPU-hours.", "Its runs, timed or not, include those on the perfect crystal, but not any shared ones behind its elements' energies and its competing phases."]}}